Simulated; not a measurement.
{"formula": "BaSr6Ca2", "space_group": "C2/m", "property": "magnetic moments under pressure", "method": {"name": "r²SCAN, from cells of slightly less and more volume with the shape and atoms relaxed, at 0 K", "program": "dft", "known_error": "In our tests of r²SCAN on three strongly magnetic metals, the net moment's fall with pressure was within 12% of the measured one in two of them, but three times too small in YFe₂, and in 29 crystals whose d ln m/d ln V was 1 or more, another meta-GGA found no magnetic order in half, and typically differed by a factor of two in the rest."}, "caution": "Some of these results are doubtful; see the notes after them.", "values": {"log_moment_slope_with_log_volume": null, "hydrostatic_bulk_modulus_GPa": null}, "structure": {"cell": {"a": 7.347, "b": 12.728, "c": 10.516, "beta": 90.19}, "sites": [["Ba", "2a", 0, 0, 0], ["Sr", "4g", 0, 0.3356, 0], ["Sr", "8j", 0.1691, 0.1659, 0.662], ["Ca", "4i", 0.3374, 0, 0.338]], "relaxed_in": "r²SCAN", "starting_structure": "a calculated one from the Alexandria database"}, "ground_state": {"method": "r²SCAN", "program": "dft", "energy_above_hull_meV_per_atom": 27, "magnetic_order": "ferromagnetic", "kind_of_order_is_decided_in_this_method": false}, "notes_on_the_results": {"notes": ["Under pressure the cell's shape doesn't follow smoothly, so the numbers that follow may be far off, and don't count as results. With 2% less and more volume (steps of 0.02 in ln V), and the shape and atoms relaxed, in the same magnetic order, the pressure changes by +0.21 and −0.24 GPa, which is a bulk modulus of 11.3 GPa. Each 1% of volume changes a by 0.41%, b by 0.30% and c by 0.29%, and the angles too. The integral of the spin density's size, which is 0.48 μB per atom, changes by −5.73% when squeezed and by +0.63% when stretched, but some spins turn over, so no slope is given.", "Its elastic constants didn't settle whether the structure is mechanically stable, and these results are for it with its symmetry kept.", "The remaining notes are on the crystal's structure and ground state.", "The magnetic order is undecided, since no order with opposed spins was tried. DFT often gives a metal weak moments that the real one lacks, so this one's may not be real."]}, "run_times": {"this_property": ["r²SCAN relaxation in a fixed cell, 9 runs (9 atoms, 180 k-points, spin-polarised): from 1.9 min (3 steps) to 3.4 min (4 steps) on 16 vCPUs, summing to 23 min."]}}